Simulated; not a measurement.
{"property": "binding energies and charge levels of a defect pair", "host": "Hf₀.₅Zr₀.₅O₂ in hafnia's polar orthorhombic form, with Hf and Zr in alternate (001) planes", "formula": "HfZrO4", "space_group": "Pc", "defect": "Sc on a site of Hf next to Si on a site of Hf", "symbol": "Sc_Hf–Si_Hf", "method": "The defects' values and the gaps are calculated by DFT, and not measured. The main ones are the hybrid HSE06's, with PBE0's and r²SCAN's beside them where those were obtained. The program is the DFT code, a plane-wave PAW code, at 420 eV, with one mean-value k-point in each supercell. In every functional the cell is held at r²SCAN's lattice, and the host's sites and the distances between them are r²SCAN's. At each charge r²SCAN relaxed many starts in the small cell (sites, bonds made or broken, spins and random moves), and the best of those in the main cell. HSE06 then relaxed the best few at the charges that might be stable, with further starts where a carrier might settle on one atom. PBE0, whose gap is wider, relaxed HSE06's lowest states again. Charged cells have Kumagai and Oba's correction (Phys. Rev. B 89, 195205), by our own code, with the static permittivity. Band edges are the perfect crystal's in the same functional, a hybrid's from a coarse mesh plus r²SCAN's change to a fine one, and they aren't shifted to the measured gap. As a check of the size, r²SCAN's lowest structures were relaxed again in the large cell. There is no spin–orbit coupling, dispersion term or vibrational energy. Each run's spin is collinear and fixed. Open shells with no net spin were tried only on dangling bonds in a covalent crystal, or where some moments had turned over by themselves. Holes on separate anions were mostly tried only with parallel spins, so their net spin is undecided.", "known_error": "Against 60 measured levels of pairs, most of them in Si and none a deep one in an oxide, this method's HSE06 missed by 0.09 eV on average and by at most 0.42, so close levels or spins may be in the wrong order, and 14 of the 60 came out metastable or at or beyond a band's edge. Against 18 measured binding energies HSE06 missed by 0.21 eV on average and by at most 0.74, nearly always binding too strongly. Other functionals' values weren't checked against measurements. Levels in wide-gap oxides and nitrides are probably less sure, since they move with the share of exact exchange. The large cell moved about 95% of r²SCAN's levels and bindings by 0.09 eV or less, though it tends to move a layered host's further. Searching 61 defects again, with three times the random moves, found a lower state in HSE06 for 5 of them, by 0.2 to 0.5 eV, and at 7 of 183 stable charges.", "definitions": "The two parts are nearest neighbours of their kinds of site, and an interstitial lies beside its partner or on an atom beside it. A binding energy is the separate parts' energy less the pair's, so it's positive where they attract. At a fixed charge the parts share it in the cheapest way that their counted states allow, which may leave a hole (h⁺) or an electron (e⁻) to the crystal. At a given Fermi level each has its own stable charge, and electrons come and go at that level. A neutral defect is the lowest of its neutral state and its charged ones with their carriers given to the crystal, at the band's edge or self-trapped. Each charge has the lowest sites, shape and spin that were found for it, so a level may join states on unlike sites. Levels are thermodynamic. Stable charges, structures and unlabelled values are HSE06's. A level at or just beyond an edge is of a localised state, and may lie inside the real gap, above all where HSE06's is too narrow. Another functional's values are for the same charges, from its own valence band, and may lie outside its own gap. They're left out where no such state was obtained in it, or its lowest isn't counted. A state isn't counted if a carrier has over 30% of its weight spread on the far half of the atoms, so shallow, hydrogen-like levels are missing, and such a donor or acceptor shows as charged across the gap. Nor is one in which the host breaks down at an extreme charge, by joining its anions with more holes than the parts bring or by further atoms leaving their sites, though most that have a milder charge's shape do count, as do most pairs with v_O at +2. Such states weren't searched in full. A state's energy is its cell's less the perfect cell's, with its electrons exchanged at the valence band's top and no reservoir for its atoms. Its nearest atoms are in Å from its middle. An atom's moment is the spin in its share of the cell, which can be a neighbour's dangling bond's. A small v is a vacancy.", "notes_with_values_in_HSE06_unless_they_name_another_method": ["At charges of +5 and above the search is much less sure in this polar host. In HSE06, like defects in polar HfO₂ and Hf₀.₅Zr₀.₅O₂ differed there by up to 2 eV.", "Some of these results are doubtful; see the notes after them."], "band_gap_eV": {"HSE06": 5.58, "PBE0": 6.35, "r2SCAN": 4.47}, "binding_energies": {"at_fixed_charge": [{"reaction": "Sc_Hf(0) + Si_Hf(+1) → Sc_Hf–Si_Hf(+1)", "doubt": "Undecided, since in HSE06 it would move by +0.8 eV with the rearranged states that aren't counted.", "binding_eV": {"HSE06": 0.13, "PBE0": 0.13}}, {"reaction": "Sc_Hf(-1) + Si_Hf(+1) → Sc_Hf–Si_Hf(0)", "binding_eV": {"HSE06": 0.31, "PBE0": 0.31, "r2SCAN": 0.33, "r2SCAN_in_the_large_cell": 0.33}}, {"reaction": "Sc_Hf(-1) + Si_Hf(0) → Sc_Hf–Si_Hf(-1)", "binding_eV": {"HSE06": 0.1, "PBE0": 0.1, "r2SCAN": 0.13, "r2SCAN_in_the_large_cell": 0.19}}, {"reaction": "Sc_Hf(-1) + Si_Hf(-1) → Sc_Hf–Si_Hf(-2)", "binding_eV": {"HSE06": 0.05, "PBE0": 0.05, "r2SCAN": 0.05, "r2SCAN_in_the_large_cell": 0.06}}, {"reaction": "Sc_Hf(-1) + Si_Hf(-2) → Sc_Hf–Si_Hf(-3)", "binding_eV": {"HSE06": -0.15, "PBE0": -0.15, "r2SCAN": -0.13, "r2SCAN_in_the_large_cell": -0.13}}], "by_fermi_level_in_HSE06": [{"fermi_level": "the host's own trapped hole's", "reaction": "Sc_Hf(+1) + Si_Hf(+1) + e⁻ → Sc_Hf–Si_Hf(+1)", "doubt": "Undecided, since in HSE06 it would move by +0.6 eV with the rearranged states that aren't counted.", "binding_eV": {"HSE06": -0.03}}, {"fermi_level": "mid-gap", "reaction": "Sc_Hf(-1) + Si_Hf(0) → Sc_Hf–Si_Hf(-1)", "binding_eV": {"HSE06": 0.1}}, {"fermi_level": "the conduction band's bottom", "reaction": "Sc_Hf(-1) + Si_Hf(-2) → Sc_Hf–Si_Hf(-3)", "binding_eV": {"HSE06": -0.15}}], "between_neutral_defects_in_HSE06": {"binding_eV": {"HSE06": 0.62}, "with_their_carriers_in_the_crystal": []}}, "stable_charges_in_HSE06": [1, 0, -1, -2, -3], "charge_transition_levels": [{"transition": "(+1/0)", "above_valence_band_eV": {"HSE06": 0.53, "PBE0": 0.92}, "below_conduction_band_in_HSE06_eV": 5.05}, {"transition": "(0/-1)", "above_valence_band_eV": {"HSE06": 1.23, "PBE0": 1.62, "r2SCAN": 0.53, "r2SCAN_in_the_large_cell": 0.49}, "below_conduction_band_in_HSE06_eV": 4.35}, {"transition": "(-1/-2)", "above_valence_band_eV": {"HSE06": 4.96, "PBE0": 5.35, "r2SCAN": 4.15, "r2SCAN_in_the_large_cell": 4.19}, "below_conduction_band_in_HSE06_eV": 0.62}, {"transition": "(-2/-3)", "above_valence_band_eV": {"HSE06": 5.16, "PBE0": 5.56, "r2SCAN": 4.47, "r2SCAN_in_the_large_cell": 4.48}, "below_conduction_band_in_HSE06_eV": 0.42}], "parts_alone": {"Sc_Hf": {"stable_charges_in_HSE06": [1, 0, -1], "charge_transition_levels": [{"transition": "(+1/0)", "above_valence_band_eV": {"HSE06": 0.5, "PBE0": 0.88, "r2SCAN": -0.13, "r2SCAN_in_the_large_cell": -0.12}, "below_conduction_band_in_HSE06_eV": 5.09}, {"transition": "(0/-1)", "above_valence_band_eV": {"HSE06": 0.72, "PBE0": 1.1, "r2SCAN": 0.09, "r2SCAN_in_the_large_cell": 0.09}, "below_conduction_band_in_HSE06_eV": 4.87}]}, "Si_Hf": {"stable_charges_in_HSE06": [1, 0, -1, -2], "charge_transition_levels": [{"transition": "(+1/0)", "above_valence_band_eV": {"HSE06": 1.02, "PBE0": 1.41, "r2SCAN": 0.33, "r2SCAN_in_the_large_cell": 0.35}, "below_conduction_band_in_HSE06_eV": 4.56}, {"transition": "(0/-1)", "above_valence_band_eV": {"HSE06": 4.92, "PBE0": 5.3, "r2SCAN": 4.07, "r2SCAN_in_the_large_cell": 4.06}, "below_conduction_band_in_HSE06_eV": 0.66}, {"transition": "(-1/-2)", "above_valence_band_eV": {"HSE06": 4.96, "PBE0": 5.36, "r2SCAN": 4.28, "r2SCAN_in_the_large_cell": 4.29}, "below_conduction_band_in_HSE06_eV": 0.62}]}}, "states": [{"method": "HSE06", "charge": 1, "stable_for_fermi_levels_eV": [0.0, 0.53], "net_spin_μB": 2, "structure": "One Sc lies on a 7-fold site of Hf, with 6 O at 2.01 to 2.25 Å. One Si lies 0.43 Å from a 7-fold site of Hf, with 6 O at 1.76 to 1.88 Å. Those two atoms are 4.19 Å apart. Its largest moments, in μB, are 0.87 on O, 0.72 on O and 0.27 on O.", "energy_eV": {"HSE06": 28677.353}, "of_which_Kumagai_Oba_correction_eV": -0.291, "nearest_atoms": ["Sc -1.49 -1.46 -0.05", "Si 1.49 1.46 0.05", "O 0.65 0.24 -0.88", "O 0.11 2.36 0.77", "O 1.70 0.45 1.52", "O 2.52 2.62 1.01", "O 2.01 2.59 -1.33", "O 2.83 0.43 -0.76", "O -2.86 -2.36 1.11", "O -0.91 -0.30 1.57", "O -0.35 -2.52 -1.46", "O -0.20 -2.69 1.09", "O -2.27 0.33 -0.96", "O -3.05 -2.30 -1.45", "O -0.67 2.56 -1.66"], "next_state_found": {"method": "HSE06", "higher_by_eV": {"HSE06": 0.05}, "net_spin_μB": 2, "structure": "One Sc lies on a 7-fold site of Hf, with 7 O at 2.04 to 2.82 Å. One Si lies 0.42 Å from a 7-fold site of Hf, with 6 O at 1.76 to 1.87 Å. Those two atoms are 4.16 Å apart. Its largest moments, in μB, are 0.79 on O, 0.73 on O and 0.24 on O."}}, {"method": "HSE06", "charge": 0, "stable_for_fermi_levels_eV": [0.53, 1.23], "net_spin_μB": 1, "structure": "One Sc lies on a 7-fold site of Hf, with 7 O at 2.04 to 2.80 Å. One Si lies 0.43 Å from a 7-fold site of Hf, with 6 O at 1.76 to 1.87 Å. Those two atoms are 4.15 Å apart. Its largest moments, in μB, are 0.73 on O and 0.24 on O.", "energy_eV": {"HSE06": 28677.887}, "of_which_Kumagai_Oba_correction_eV": 0, "nearest_atoms": ["Sc -1.53 -1.40 -0.09", "Si 1.53 1.40 0.09", "O 0.66 0.18 -0.84", "O 0.14 2.30 0.80", "O 1.73 0.38 1.56", "O 2.56 2.55 1.04", "O 2.04 2.52 -1.30", "O 2.85 0.36 -0.73", "O -2.27 0.30 -0.93", "O -2.85 -2.40 1.11", "O -0.88 -0.38 1.65", "O -0.35 -2.56 -1.44", "O -0.17 -2.74 1.10", "O -3.06 -2.43 -1.45"], "next_state_found": {"method": "HSE06", "higher_by_eV": {"HSE06": 0.11}, "net_spin_μB": 1, "structure": "One Sc lies on a 7-fold site of Hf, with 7 O at 2.05 to 2.69 Å. One Si lies 0.40 Å from a 7-fold site of Hf, with 6 O at 1.80 to 1.87 Å. Those two atoms are 3.36 Å apart. Its largest moments, in μB, are 0.73 on O and 0.23 on O."}}, {"method": "HSE06", "charge": -1, "stable_for_fermi_levels_eV": [1.23, 4.96], "net_spin_μB": 0, "structure": "One Si lies 0.65 Å from a 7-fold site of Hf, with 4 O at 1.64 to 1.69 Å. One Sc lies on a 7-fold site of Hf, with 6 O at 2.06 to 2.22 Å. Those two atoms are 3.74 Å apart.", "energy_eV": {"HSE06": 28679.12}, "of_which_Kumagai_Oba_correction_eV": 0.406, "nearest_atoms": ["Si -1.16 -1.46 -0.16", "Sc 1.16 1.46 0.16", "O -2.33 -2.45 -0.74", "O 0.25 -2.13 -0.75", "O -1.00 -1.91 1.45", "O -0.88 -0.10 -1.11", "O -0.19 0.50 1.38", "O 0.15 3.00 -0.77", "O 1.70 2.47 1.89", "O 2.84 2.46 -0.76", "O 2.07 0.04 -1.23", "O 2.42 0.06 1.32", "O -3.00 0.08 1.28"], "next_state_found": {"method": "HSE06", "higher_by_eV": {"HSE06": 0.03}, "net_spin_μB": 0, "structure": "One Sc lies on a 7-fold site of Hf, with 6 O at 2.05 to 2.24 Å. One Si lies on a 7-fold site of Hf, with 6 O at 1.77 to 2.02 Å. Those two atoms are 3.58 Å apart."}}, {"method": "HSE06", "charge": -2, "stable_for_fermi_levels_eV": [4.96, 5.16], "net_spin_μB": 1, "structure": "One Sc lies on a 7-fold site of Hf, with 7 O at 2.13 to 2.37 Å. One Si lies 0.66 Å from a 7-fold site of Hf, with 3 O at 1.67 to 1.69 Å. Those two atoms are 3.25 Å apart. Its largest moments, in μB, are 0.59 on Si.", "energy_eV": {"HSE06": 28684.085}, "of_which_Kumagai_Oba_correction_eV": 0.94, "nearest_atoms": ["Sc 1.23 1.06 -0.01", "Si -1.23 -1.06 0.01", "O -2.26 0.07 -0.66", "O 0.22 -0.67 -0.74", "O -0.94 -0.61 1.61", "O 2.91 0.01 -0.80", "O 1.70 0.00 1.78", "O -0.23 2.05 1.21", "O 2.25 2.42 -1.33", "O 2.43 2.41 1.22", "O -0.44 2.06 -1.36", "O -0.15 -3.08 1.27", "O -2.97 -2.69 1.26", "O -0.22 -3.23 -1.46"], "next_state_found": {"method": "HSE06", "higher_by_eV": {"HSE06": 0.07}, "net_spin_μB": 1, "structure": "One Sc lies on a 7-fold site of Hf, with 7 O at 2.05 to 2.37 Å. One Si lies 0.63 Å from a 7-fold site of Hf, with 3 O at 1.66 to 1.70 Å. Those two atoms are 3.52 Å apart. Its largest moments, in μB, are 0.59 on Si."}}, {"method": "HSE06", "charge": -3, "stable_for_fermi_levels_eV": [5.16, 5.58], "net_spin_μB": 0, "structure": "One Si lies 0.53 Å from a 7-fold site of Hf, with 3 O at 1.75 to 1.83 Å. One Sc lies on a 7-fold site of Hf, with 7 O at 2.08 to 2.38 Å. Those two atoms are 3.34 Å apart.", "energy_eV": {"HSE06": 28689.245}, "of_which_Kumagai_Oba_correction_eV": 1.628, "nearest_atoms": ["Si -1.26 -1.10 -0.05", "Sc 1.26 1.10 0.05", "O -2.18 0.28 -0.60", "O 0.29 -0.57 -0.73", "O -0.87 -0.54 1.65", "O 1.76 0.07 1.84", "O -0.18 2.12 1.26", "O 2.98 0.08 -0.73", "O 2.30 2.48 -1.27", "O 2.47 2.48 1.29", "O -0.39 2.16 -1.31", "O -0.09 -3.08 1.35", "O -2.98 -2.68 1.37", "O -0.05 -3.29 -1.45"], "next_state_found": {"method": "HSE06", "higher_by_eV": {"HSE06": 0.04}, "net_spin_μB": 0, "structure": "One Sc lies on a 7-fold site of Hf, with 7 O at 2.06 to 2.38 Å. One Si lies 0.51 Å from a 7-fold site of Hf, with 3 O at 1.73 to 1.82 Å. Those two atoms are 3.51 Å apart."}}, {"method": "HSE06", "charge": -4, "stable_for_fermi_levels_eV": null, "net_spin_μB": 1, "structure": "One Si lies 0.50 Å from a 7-fold site of Hf, with 3 O at 1.74 to 1.83 Å. One Sc lies on a 7-fold site of Hf, with 7 O at 2.07 to 2.39 Å. Those two atoms are 3.37 Å apart. Its largest moments, in μB, are 0.33 on Zr and 0.29 on Zr.", "energy_eV": {"HSE06": 28694.855}, "of_which_Kumagai_Oba_correction_eV": 2.401}, {"method": "HSE06", "charge": -5, "stable_for_fermi_levels_eV": null, "net_spin_μB": 0, "structure": "One Sc lies on a 7-fold site of Hf, with 7 O at 2.04 to 2.80 Å. One Si lies 0.79 Å from a 7-fold site of Hf, with 3 O at 1.72 to 1.76 Å and 1 Zr at 2.64 Å. Those two atoms are 3.17 Å apart. Of the host's other atoms, these have drawn together: Zr–O from 3.23 to 2.42 Å.", "energy_eV": {"HSE06": 28700.485}, "of_which_Kumagai_Oba_correction_eV": 3.173}, {"method": "HSE06", "charge": -6, "stable_for_fermi_levels_eV": null, "net_spin_μB": 1, "structure": "One Sc lies on a 7-fold site of Hf, with 6 O at 2.04 to 2.20 Å. One Si lies 0.79 Å from a 7-fold site of Hf, with 3 O at 1.73 to 1.77 Å and 1 Zr at 2.62 Å. Those two atoms are 3.11 Å apart. Of the host's other atoms, these have drawn together: Zr–O from 3.23 to 2.35 Å. Its largest moments, in μB, are 0.29 on Zr and 0.21 on Zr.", "energy_eV": {"HSE06": 28706.489}, "of_which_Kumagai_Oba_correction_eV": 4.208}], "search": {"charges_tried": [-7, -6, -5, -4, -3, -2, -1, 0, 1, 2], "r2SCAN_relaxations_in_the_small_cell": 532, "r2SCAN_relaxations_in_the_main_cell": 88, "HSE06_relaxations": 66}, "host_crystal": {"lattice": "relaxed in r²SCAN", "primitive_cell_Å": ["0.0000 5.0513 0.0000", "-0.0078 0.0000 5.0786", "5.2656 0.0000 -0.0080"], "atoms_Å": ["Hf 0.1747 1.1744 0.0010", "Zr 5.1052 3.8692 2.5347", "Zr 2.4724 1.1821 2.5387", "Hf 2.8075 3.8769 -0.0031", "O 0.6838 2.1651 1.8207", "O 4.5383 2.8609 4.3656", "O 1.9054 2.1904 4.3696", "O 3.3166 2.8862 1.8166", "O 1.2180 4.8622 3.8199", "O 4.0558 0.1906 1.2611", "O 1.4230 4.8608 1.2651", "O 3.8508 0.1891 3.8159"], "static_permittivity_in_r2SCAN_xx_yy_zz": [20.5, 25.8, 24.5], "supercells": {"small": {"atoms": 96, "nearest_image_Å": 10.5}, "main": {"atoms": 144, "nearest_image_Å": 12.5, "matrix": [[-2, 1, -1], [1, -2, -1], [-1, -2, 1]], "k_point": [0.188, 0.187, -0.25]}, "large": {"atoms": 312, "nearest_image_Å": 16}}}, "notes_on_the_results": {"notes_with_values_in_HSE06_unless_they_name_another_method": ["Sc_Hf–Si_Hf(-2) has more electrons than such parts usually hold, near the conduction band, so some may be the host's own.", "Sc_Hf–Si_Hf(-3) has more electrons than such parts usually hold, near the conduction band, so some may be the host's own.", "Sc_Hf–Si_Hf(-4) has a state in which atoms of the host have left their sites, which isn't counted, whether the host or a guest holds the further electrons. It would lie under the more positive charges for a Fermi level above 5.47 eV.", "Sc_Hf–Si_Hf(+1) has a state in which atoms of the host have joined or left their sites to take the further holes, which isn't counted. It would lie under the less positive charges for a Fermi level below 1.44 eV. The state that is given lies 1.11 eV above it.", "Sc_Hf–Si_Hf(+2) has a state in which atoms of the host have joined or left their sites to take the further holes, which isn't counted. It would lie under the less positive charges for a Fermi level below 1.15 eV.", "As the cell gives it, Sc_Hf would also take the charge -5 within 0.5 eV of the conduction band. That isn't counted, as those electrons may be the host's own, and so may those of any level as near to that band.", "Sc_Hf(+1) has a state in which atoms of the host have joined or left their sites to take the further holes, which isn't counted. It would lie under the less positive charges for a Fermi level below 1.05 eV. The state that is given lies 0.88 eV above it.", "Sc_Hf(+2) has a state in which atoms of the host have joined or left their sites to take the further holes, which isn't counted. It would lie under the less positive charges for a Fermi level below 0.81 eV.", "Si_Hf(-2) has more electrons than such parts usually hold, near the conduction band, so some may be the host's own.", "As the cell gives it, Si_Hf would also take the charge -4 within 0.5 eV of the conduction band. That isn't counted, as those electrons may be the host's own, and so may those of any level as near to that band.", "Si_Hf(-6) has a state in which atoms of the host have left their sites, which isn't counted, whether the host or a guest holds the further electrons. It would lie under the more positive charges for a Fermi level above 5.48 eV.", "Si_Hf(-4) has a state in which atoms of the host have left their sites, which isn't counted, whether the host or a guest holds the further electrons. It would lie under the more positive charges for a Fermi level above 5.45 eV.", "Si_Hf(-3) has a state in which atoms of the host have left their sites, which isn't counted, whether the host or a guest holds the further electrons. It would lie under the more positive charges for a Fermi level above 5.38 eV.", "In HSE06 the host traps a hole by itself, 0.34 eV from the band's edge, so a further one that a defect holds no more than 0.05 eV deeper isn't counted."]}, "run_times": ["search of many r²SCAN relaxations, four at a time, in the small cell, 12 runs (96 atoms): 1,497 to 5,387 s each on 16 vCPUs (AMD EPYC, Intel Xeon).", "r²SCAN relaxation, in the main cell, 89 runs: 66 to 477 s each on 8 vCPUs (AMD EPYC, Intel Xeon).", "HSE06 band edges, in the primitive cell (12 atoms): 27 s on 32 vCPUs (AMD EPYC).", "r²SCAN band edges, in the primitive cell, 2 runs (12 atoms): 9 to 48 s each on 32 vCPUs (AMD EPYC).", "HSE06 relaxation, in the main cell, 67 runs: 7 to 30 s each on one H100.", "r²SCAN relaxation, in the large cell: 78 s on 32 vCPUs (AMD EPYC).", "r²SCAN relaxation, in the large cell, 8 runs: 7 to 16 s each on one H100.", "PBE0 relaxation, in the main cell, 9 runs: 6 to 14 s each on one H100.", "PBE0 band edges, in the primitive cell (12 atoms): 24 s on 32 vCPUs (AMD EPYC)."]}